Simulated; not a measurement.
{"formula": "AgCuIn2Te2Se2", "space_group": "C2", "property": "infrared spectrum", "method": {"name": "r²SCAN+rVV10, from the harmonic vibrations at Γ and the Born charges, with the response to a field in r²SCAN", "program": "dft", "known_error": "In our tests of r²SCAN on 200 measured infrared and Raman lines of 41 crystals, half of the frequencies were within 1.6% and nine in ten within 7%, soft ones worst, but no intensity was compared with a measurement."}, "notes": ["By symmetry, the optical modes are 9A + 12B, seen in both Raman and infrared spectra.", "Only a few kinds of bond are examined in naming a mode's motion, so it may also stretch others.", "The lines are at their harmonic, transverse frequencies. Stability away from Γ wasn't calculated. Intensities are areas, averaged over directions and for a mole of the formula as it's written. A relative one has the largest as 100. Brackets give the direction of the field that is absorbed. Only the main shares of the kinetic energy are given.", "The remaining notes are on the crystal's structure and ground state.", "The ground state's two gaps alone don't show whether spin–orbit coupling has inverted the bands.", "r²SCAN+rVV10 puts Cu's and Ag's filled d levels too high, so such a compound's gap is typically 0.6 to 1.1 eV too narrow, and can close.", "With spin–orbit coupling a gap in r²SCAN+rVV10 is usually too narrow, unless the bands are inverted, so it needn't be nearer the real one than the gap without."], "caution": "Some of these results are doubtful; see the notes after them.", "structure": {"cell": {"a": 8.601, "b": 12.203, "c": 6.131, "beta": 134.63}, "sites": [["Ag", "2a", 0, 0, 0], ["Cu", "2b", 0, 0.2774, 0.5], ["In", "2a", 0, 0.5085, 0], ["In", "2b", 0, 0.7693, 0.5], ["Te", "4c", 0.2244, 0.1469, 0.961], ["Se", "4c", 0.2337, 0.384, 0.4908]], "relaxed_in": "r²SCAN+rVV10", "starting_structure": "a calculated one from the Materials Project"}, "values": {"infrared_active_lines": 21, "strongest_line_cm-1": null}, "ground_state": {"method": "r²SCAN+rVV10", "program": "dft", "energy_above_hull_meV_per_atom": 26, "magnetic_order": "none"}, "notes_on_the_results": {"notes": ["In r²SCAN+rVV10 the least direct gap is only 0.23 eV, under our limit of 0.3 eV, below which the response to a field may not be converged. So the spectrum's numbers are only as calculated, and none but the number of lines counts as a value.", "The second strongest line, at 188 cm⁻¹, is 95% as strong as the strongest, so a small error could make them change places.", "The Born charges, as means over directions and each element's atoms, are 1.21 for Ag, 1.04 for Cu, 2.84 for In, −1.75 for Te and −2.22 for Se. A line's dipole needn't follow from the mean Born charges, since their principal values run from −2.57 to −1.25 for Te and from −3.02 to −1.63 for Se.", "The highest longitudinal wave lies at 206 cm⁻¹.", "Spin–orbit coupling more than halves the gap in r²SCAN+rVV10, so these values, which leave it out, may be far off."]}, "run_times": {"this_property": ["r²SCAN+rVV10 finite-difference Γ-point phonons with their ground state (8 atoms, 189 k-points): 12 s on one H100 GPU.", "r²SCAN DFPT permittivity and Born charges with their ground state (8 atoms, 189 k-points, 825-point k-mesh for the density and further k-points of its own for the field's response): 4.6 min on 16 vCPUs (Intel Xeon).", "Together these used 74 vCPU-minutes and 12 s of an H100."]}}